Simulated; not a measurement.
{"material": "amorphous Ta₇₅Ti₁₄Hf₁₁ oxide", "nominal_atomic_percent": {"Hf": 3.26, "O": 70.37, "Ta": 22.22, "Ti": 4.15}, "how_its_cells_were_made": "The learned potential PET-MAD-S 1.6 cooled 6 melts of about 99 atoms (starting temperature 4100 to 4500 K) at 91 to 98 K/ps, with its pressure corrected to DFT's, to 45% of their starting temperature, and then to 300 K in a few ps. VASP, in r²SCAN+rVV10 without spin, then relaxed each glass's atoms and volume at 0 K. Springs kept the hot anions from pairing. So fast a quench leaves more disorder than a real glass has, and the composition may really crystallise or unmix.", "cells": 6, "density": {"method": "The volume that VASP's r²SCAN+rVV10 gave after the learned potential's quench.", "known_error": "It was 4% from the measured density (root mean square) in 45 oxide glasses and dense films.", "g_per_cm3": 7.48}, "thermal_conductivity": {"method": "Calculated by the harmonic theory of Allen and Feldman, in r²SCAN+rVV10 without spin, by our plane-wave PAW DFT code. That relaxed each cell's atoms again at its volume, to 0.003 eV/Å, and found its force constants by perturbation theory, at 500 eV and Γ. They were interpolated to 4×4×4 wavevectors, with the long-ranged forces of the Born charges. A mode's diffusivity sums its couplings to the others by the heat flux, and we gave that sum's delta function a Gaussian's standard deviation of 1.1 to 1.2 meV, which is four spacings of the lower half of the modes. The modes have Bose–Einstein statistics, and the structure is frozen at every temperature. Anharmonicity, the long free paths of sound waves, any electrons' heat and a film's interfaces are left out.", "known_error": "It usually reads low, and it failed its check on films. For about 55 bulk oxide glasses at room temperature, it gave a median 0.8 of the measured value, and 0.65 to 1.1 for eight in ten. About a quarter of those were measured as diffusivities, which we multiplied by our own heat capacities. For 19 oxide and nitride films the median was 0.8 too, but that range was 0.5 to 1.6, and it predicted the changes between one laboratory's films no better than assuming none. In–Zn and In–Ga–Zn oxides read 0.45 to 0.75, and no oxide of Hf or Zr could be checked. Other temperatures are nearly unchecked, and the cold values can be much lower still, as Si₃N₄'s was at 100 K.", "numerical_tests": "In tests on three to fourteen oxide cells each, other k-points, a higher cutoff or HSE06 moved the value at 300 K by under 2%. Twice the atoms moved Al₂O₃'s by 2%, and SiO₂'s by −1 ± 8%. VASP's force constants, with our own sum, agreed within 3% in two cells.", "cautions": ["Some of these results are doubtful; see the notes after them."], "at_300_k_w_per_m_k": 0.73, "its_standard_error_over_the_cells": 0.01, "by_cell_at_300_k_w_per_m_k": {"1": 0.724, "2": 0.701, "3": 0.751, "4": 0.716, "5": 0.791, "6": 0.698}, "thermal_diffusivity_at_300_k_mm2_per_s": 0.315, "by_temperature_w_per_m_k": {"100 K": 0.37, "150 K": 0.503, "200 K": 0.602, "250 K": 0.676, "300 K": 0.73, "400 K": 0.802, "500 K": 0.844, "600 K": 0.87}, "notes_on_the_results": {"cautions": ["In cells 2 and 6, some interpolated modes away from Γ are imaginary, and are left out."]}}, "minimum_thermal_conductivity": {"method": "Cahill and Pohl's formula, for comparison, with the speeds of sound from Voigt's averages of VASP's r²SCAN+rVV10 elastic constants. For those a learned potential proposed how the ions follow a strain.", "known_error": "For about 75 oxides and nitrides, the value at 300 K was a median 1.0 times the measured one, and 0.7 to 1.6 for eight in ten. Such cells' Young's moduli average about a fifth under the measured ones, so the speeds are probably a tenth low.", "longitudinal_and_transverse_speeds_km_per_s": [4.11, 2.27], "at_300_k_w_per_m_k": 0.8, "at_high_temperature_w_per_m_k": 0.86}, "thermodynamics": {"method": "Our harmonic sums over the same r²SCAN+rVV10 modes of our DFT code, at constant volume.", "known_error": "They weren't checked against measurements. They leave out anharmonicity, expansion, the glass transition and the configurational entropy.", "heat_capacity_j_per_g_k": {"100 K": 0.131, "150 K": 0.195, "200 K": 0.244, "250 K": 0.282, "300 K": 0.31, "400 K": 0.348, "500 K": 0.37, "600 K": 0.384}, "vibrational_entropy_at_300_k_j_per_k_and_mole_of_atoms": 19.9, "zero_point_energy_mev_per_atom": 71.9}, "vibrations": {"method": "Our sums over the same harmonic r²SCAN+rVV10 modes and Allen–Feldman diffusivities of our DFT code, with the cells pooled. A participation ratio is 1 where all atoms share a mode's energy equally.", "known_error": "They weren't checked against measurements. In four cells of various glasses, VASP's wavenumbers agreed within about 5 cm⁻¹ (root mean square). So small a cell describes the lowest band poorly, and overstates a localised mode's participation ratio.", "columns": ["per cent of the modes", "their mean diffusivity in mm²/s", "per cent of the conductivity at 300 K", "their mean participation ratio at Γ", "per cent of the infrared intensity at Γ, by the Born charges of every cell"], "by_wavenumber_per_cm": {"0 to 100": [10.4, 0.514, 22.9, 0.24, 0.9], "100 to 200": [17.3, 0.336, 24.0, 0.34, 4.5], "200 to 300": [16.1, 0.289, 17.8, 0.4, 13.7], "300 to 400": [14.1, 0.284, 13.7, 0.36, 14.4], "400 to 500": [12.2, 0.222, 8.1, 0.28, 13.8], "500 to 600": [8.6, 0.214, 4.6, 0.21, 16.4], "600 to 700": [8.8, 0.255, 4.5, 0.23, 22.3], "700 to 800": [4.1, 0.246, 1.6, 0.21, 7.7], "800 to 900": [4.6, 0.356, 2.1, 0.22, 4.2], "900 to 1000": [3.7, 0.166, 0.6, 0.12, 2.2], "1000 to 1100": [0.3, 0.029, 0.0, 0.06, 0.1]}}, "dielectric_response": {"method": "Perturbation theory in r²SCAN+rVV10 by our DFT code, on a shifted 2×2×2 mesh, with the ions' part from the harmonic modes at Γ. One soft mode can dominate that part in a cell, so these are medians over every cell.", "known_error": "These weren't themselves checked against measurements. In 356 oxide cells both constants were a median 2% above those of a method in VASP, whose static constant erred by about 25% against measured oxides. That one was 1.6 to 1.8 times too high for five of nine films with much La or Zr, and only 0.4 to 0.6 of the four highest measured constants, those of Nb₂O₅, SrTa₂O₆, LaLuO₃ and a bismuth borate.", "electronic_dielectric_constant": 4.51, "static_dielectric_constant": 21.5, "mean_born_charges_e": {"Hf": 5.35, "O": -2.53, "Ta": 6.28, "Ti": 5.02}}, "run_times": ["r²SCAN+rVV10 relaxation, perturbation theory with a field and Allen–Feldman sums in our DFT code, 6 runs (98 to 101 atoms): 432 to 632 s each on 16 vCPUs (AMD EPYC)."]}